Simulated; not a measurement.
{"formula": "SrNi2O4", "space_group": "P2_1/m", "property": "a calculation that gave no result", "of": {"calculation": "magnetocrystalline anisotropy", "settings": {"functional": "r2SCAN", "self-consistent": false}}, "method": {"name": "magnetocrystalline anisotropy, for the crystal as relaxed in r²SCAN+U (U = 2.4 eV on Ni)", "program": "dft"}, "notes": ["The remaining notes are on the crystal's structure and ground state.", "In our tests on oxides, the gap in r²SCAN with a U missed measured ones by 0.5 eV on average, and was about as often too wide as too narrow.", "r²SCAN+U can choose the wrong magnetic order, or give one to a crystal that really has none.", "With a U, an order of the d orbitals can distort a crystal far more than it really does."], "caution": "The crystal's structure or ground state is in some doubt; see the notes after the results.", "structure": {"cell": {"a": 4.979, "b": 11.416, "c": 5.923, "beta": 90.42}, "sites": [["Sr", "2e", 0.1245, 0.25, 0.2922], ["Sr", "2e", 0.5392, 0.25, 0.8], ["Ni", "2a", 0, 0, 0], ["Ni", "2c", 0, 0, 0.5], ["Ni", "4f", 0.4991, 0.0062, 0.2523], ["O", "4f", 0.1782, 0.5829, 0.2769], ["O", "4f", 0.1824, 0.5906, 0.7809], ["O", "4f", 0.3199, 0.0949, 0.0288], ["O", "4f", 0.3239, 0.0925, 0.5338]], "relaxed_in": "r²SCAN+U (U = 2.4 eV on Ni)", "starting_structure": "a guess, made by putting other elements into a known structure and scaling its cell"}, "ground_state": {"method": "r²SCAN+U", "program": "dft", "energy_above_hull_meV_per_atom": 57, "magnetic_order": "ferromagnetic", "kind_of_order_is_decided_in_this_method": false}, "notes_on_the_results": {"notes": ["The anisotropy is not settled, since second variation couldn't be solved, and self-consistent runs alone aren't made for an order of so low a symmetry. The finest k-mesh has 56 points, with a smearing of 0.05 eV.", "The remaining notes are on the crystal's structure and ground state.", "The crystal's relaxation began in space group Pmmn with 28 atoms in the primitive cell, and didn't keep that symmetry.", "The magnetic order is undecided, since the lowest states are too close to rank with confidence.", "The gap depends on the order: in r²SCAN+U and on the same k-points, another state, with opposed spins and no net moment, has a gap that is 0.11 eV wider."]}, "run_times": {"this_calculation": ["r²SCAN single point with force-theorem magnetic anisotropy, stopped by an error (28 atoms, 56 k-points, spin-polarised): 74 s on 16 vCPUs (AMD EPYC).", "r²SCAN single point (28 atoms, 56 k-points, spin-polarised): 43 s on 16 vCPUs (AMD EPYC).", "pymatgen, Ewald sums of magnetic dipoles: 2 s on 4 vCPUs (AMD EPYC).", "Together these used 31 vCPU-minutes."]}}